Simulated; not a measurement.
{"formula": "Rb2KScI6", "space_group": "Fm-3m", "property": "spin–orbit splittings at the band edges", "method": {"name": "r²SCAN with spin–orbit coupling", "program": "dft", "known_error": "In our tests on 11 semiconductors with no atom heavier than tellurium, r²SCAN's split-off energies were typically 5% under the measured ones (in Carrier and Wei, arXiv:cond-mat/0403409), while its gaps are usually too narrow, and its spin splittings have had only one test against measurement (Sakano et al., arXiv:1205.3005)."}, "notes": ["The bands, and so the gap, were made self-consistent with spin–orbit coupling, with no atom moved.", "The crystal has an inversion, which with time reversal keeps every level twofold, so no band's spins are split.", "The remaining notes are on the crystal's structure and ground state.", "The gap of a halide in r²SCAN+rVV10 is typically 25 to 35% too narrow, by our tests.", "With spin–orbit coupling a gap in r²SCAN+rVV10 is usually too narrow, so it needn't be nearer the real one than the gap without."], "caution": "Some of these results are doubtful; see the notes after them.", "values": {"r²SCAN_gap_without_the_coupling_eV": 2.71, "r²SCAN_gap_with_the_coupling_eV": 2.52, "valence_top_at": "Γ", "conduction_bottom_at": "X", "valence_spin_splitting_meV": 0, "valence_spin_splitting_coefficient_α_eV_Å": 0, "conduction_spin_splitting_meV": 0, "conduction_spin_splitting_coefficient_α_eV_Å": 0}, "structure": {"cell": {"a": 12.219}, "sites": [["Rb", "8c", 0.25, 0.25, 0.25], ["K", "4a", 0, 0, 0], ["Sc", "4b", 0.5, 0.5, 0.5], ["I", "24e", 0.2659, 0, 0]], "relaxed_in": "r²SCAN+rVV10", "starting_structure": "a calculated one from the Materials Project"}, "ground_state": {"method": "r²SCAN+rVV10", "program": "dft", "energy_above_hull_meV_per_atom": 69, "magnetic_order": "none"}, "notes_on_the_results": {"notes": ["Without the coupling, the valence edge at Γ is a threefold level. With it, the second pair of levels there lies under 1 meV lower than the first, and the third 200 meV lower. The closest fit to one threefold level has a split-off energy of 200 meV. That doesn't count as a value, since without the coupling another level lies 328 meV lower, and the coupling here may be strong enough to mingle the two.", "Without the coupling, the conduction edge isn't a threefold level that lies clear of the other bands, so it gets no split-off energy."]}, "run_times": {"this_property": ["r²SCAN single point, 2 runs (10 atoms): 5 s (3×3×3 k-mesh) and 11 s (5×5×5 k-mesh) on 4 vCPUs (Intel Xeon).", "r²SCAN single point with band energies, 2 runs (10 atoms, 3×3×3 k-mesh): 15 s (bands at 16 k-points) and 18 s (bands at 22 k-points) on 4 vCPUs (Intel Xeon).", "r²SCAN+SOC single point with band energies (10 atoms, 3×3×3 k-mesh, with a search for the band edges over many further k-points): 17 s on 16 vCPUs (Intel Xeon).", "Together these used 7.8 vCPU-minutes."]}}